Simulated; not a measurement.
{"formula": "CuHg2GaSe4", "space_group": "I-4", "property": "barrier to an atom's migration", "of": {"atom": "Cu", "mechanism": "vacancy", "path": "the easiest"}, "method": {"name": "r²SCAN+rVV10 in a supercell, on paths from nudged elastic bands in the learned potential PET-MAD", "program": "The DFT code, with UPET 0.3.1 and ASE 3.30 for the paths", "known_error": "For vacancies in eight pure metals in our tests, plain r²SCAN missed measured barriers by 0.12 eV on average."}, "notes": ["The barrier is the least energy, above the lowest form of one isolated vacancy, at which the hops that were found join into an endless path. The energy to make the vacancy, its binding to other defects, and zero-point motion are left out.", "The supercell has 64 atoms and repeats every 11.8 Å, with the crystal's lattice held. The vacancy is neutral, since the crystal comes out as a metal. If the real one has a gap, its vacancy may be charged, and have another barrier.", "The potential's own figures and the size corrections come from structures that the learned potential PET-MAD relaxed and DFT didn't. The potential was trained on r²SCAN.", "Each energy has its own size correction, for the strain between the defect and its periodic copies, which the potential finds in a cell of 320 atoms.", "The search follows a limited number of forms and hops, and can miss a lower path.", "Fixed settings of the search for hops, unless a run says otherwise: BFGS relaxes the defect's forms to 0.015 eV/Å or for 150 steps, whichever comes first. Each hop is first relaxed halfway along, in up to 5 of the roomiest ways past the atoms in between. Only hops that may bear on a barrier, and a few more, get a band, by one of those ways. Another way gets one only if its middle lies below that band's top, so a lower way can be missed. A band starts with 5 to 9 images between its ends, and has springs of 1 eV/Å² and the improved tangent. FIRE moves it to 0.3 eV/Å or for 25 steps, and then, with its top image climbing and looser limits for the others, to 0.04 eV/Å or for 80 steps. A band that passes a resting place is split there. A top image that hasn't settled is then moved on its own, by BFGS. A hop is given up if its ends relax to other places, if over 0.12 eV/Å is left on its top image, or if an atom jumps over 2.2 Å between images. In a larger cell BFGS relaxes each form and saddle to 0.01 eV/Å or for 110 steps, with a saddle kept from moving along its unstable mode, or along its band if none is found. It counts as lost there if its fastest atom's distance to one of its 4 nearest neighbours changes by over 0.3 Å. Any band still running 120 minutes into the search is stopped, and so is any relaxation at 180 minutes.", "Fixed settings of the denser bands in PET-MAD: up to 12 hops that still have no saddle, and may decide the easiest path or the barrier that was asked for, get such bands from two starts, and keep the lower. Those have 7 to 35 images between their ends, whatever number the run has set, and springs of 5 eV/Å². FIRE moves them whole for up to 250 steps, and only then do their top images climb, by BFGS. They are given up 220 minutes into the search, and in this potential the search's other two limits on time are 180 minutes longer than usual.", "Fixed settings of DFT's correction of a hop: it takes up to 10 quasi-Newton steps, which start from the potential's force constants and move no atom over 0.2 Å. They end once the next is predicted to change the energy by under 0.02 eV, or 0.06 after the last that is allowed, and that change is added. A saddle whose first forces reach 0.15 eV/Å (rms) is also tested by a step off it, if any step is left.", "The values leave out spin–orbit coupling.", "The remaining notes are on the crystal's structure and ground state.", "r²SCAN+rVV10 puts Cu's and Ag's filled d levels too high, so such a compound's gap is typically 0.6 to 1.1 eV too narrow, and can close."], "caution": "Some of these results are doubtful; see the notes after them.", "values": {"barrier_by_its_own_sites_alone_eV": 1.12, "path_crosses_the_crystal": "in the ab plane", "hops_calculated_in_DFT": [{"between": "two Cu sites", "length_Å": 8.34, "direction": "along ⟨110⟩", "saddle_above_the_lowest_form_eV": 1.12}, {"between": "two Cu sites", "length_Å": 5.9, "direction": "along a", "saddle_above_the_lowest_form_eV": 1.15}, {"between": "two Cu sites", "length_Å": 7.09, "direction": "along ⟨111⟩", "saddle_above_the_lowest_form_eV": 1.26}], "neighbours_of_the_moving_atom": {"at_the_limiting_saddle": "3 Se at 2.45 to 2.78 Å and 2 Hg at 2.65 to 2.83 Å", "nearest_other_atom_there": "Se at 2.88 Å", "nearest_Se_there_had_they_not_moved": "2.45 to 2.98 Å", "nearest_Se_when_it_is_on_its_lattice_site": "4 at 2.39 Å"}, "size_correction_in_the_barrier_eV": -0.04, "by_the_learned_potential_alone": {"barrier_by_its_own_sites_alone_eV": 1.12, "energies_along_the_limiting_hop_without_size_correction_eV": [0.0, 0.74, 1.11, 1.0, 0.84, 0.79, 0.86, 1.0, 1.16, 0.71, 0.0], "limiting_hop_bows_by_Å": 1.6}}, "structure": {"cell": {"a": 5.9, "c": 11.474}, "sites": [["Cu", "2a", 0, 0, 0], ["Hg", "2b", 0, 0, 0.5], ["Hg", "2c", 0, 0.5, 0.25], ["Ga", "2d", 0, 0.5, 0.75], ["Se", "8g", 0.2115, 0.2487, 0.8768]], "relaxed_in": "r²SCAN+rVV10", "starting_structure": "a calculated one from the Alexandria database"}, "ground_state": {"method": "r²SCAN+rVV10", "program": "dft", "energy_above_hull_meV_per_atom": 10, "magnetic_order": "none"}, "notes_on_the_results": {"notes": ["Only hops between Cu's own sites were tried, and the limiting one is 8.34 Å long, while Ga has like sites 4.11 Å from them. A path by way of those is probably lower, so this needn't be Cu's real barrier. In three zinc-blende alloys, an ion's barrier by such long hops was 1.7 to 2.3 times that by short ones, at a composition where it had most of the sites.", "For the lowest vacancy and the other saddles, DFT's energy is that of a structure which the potential relaxed and DFT didn't, since DFT's forces on it were already small.", "In the potential, and before any correction for the cell's size, the limiting hop has a resting place on the way, 0.37 eV below the saddle.", "On the potential's vacancy and saddle, r²SCAN+rVV10 found forces of 0.03 eV/Å (rms). Relaxing the saddle in r²SCAN+rVV10 moved atoms by up to 0.20 Å. That took 1 step for the saddle.", "Joining hops into one network in all three directions takes 1.26 eV, by a calculation that rests partly on structures which only the potential relaxed. As the potential relaxes it, the path of the 1.26 eV hop bows 2.4 Å, so there may be other ways between its ends, which weren't followed. The 1.26 eV is by Cu's own sites alone, and a path by way of Ga's is probably lower.", "To the potential this lattice is squeezed, with a mean pressure of 1.1 GPa, which can shift its own values.", "In the supercell the potential has 1.16 eV for the saddle that limits its own easiest path, and on the same structures, with no atom moved, a second potential, PET-OMat, has 1.05 eV."]}, "run_times": {"this_property": ["The learned potential PET-MAD, relaxations and nudged elastic bands for a vacancy's hops, then single points of the smaller cell in PET-OMat (63 atoms, at least 3 paths, minima and saddles relaxed again with 319 atoms): 38 min on 16 vCPUs (Intel Xeon).", "The learned potential PET-MAD, finite-difference Hessian to precondition DFT's steps, 4 runs (63 atoms): 31 to 36 s each on 4 vCPUs (Intel Xeon), summing to 2.3 min.", "r²SCAN+rVV10 single point, 5 runs (63 atoms, 32 k-points): 84 s to 6.2 min each on 16 vCPUs, summing to 13 min.", "Together these used 14 vCPU-hours."]}}